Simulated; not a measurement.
{"formula": "BaMgO2", "space_group": "P4/nmm", "property": "large polarons", "method": {"name": "r²SCAN, by Fröhlich's model and Feynman's solution of it, from the band masses, the Born charges and the vibrations at Γ", "program": "dft", "known_error": "In our tests on six simple semiconductors and halides, the electrons' coupling lay within 20% of the value that follows from measurements in five (listed by Devreese, arXiv:cond-mat/0004497) and was half of it in CuCl (whose measured phonon we took from memory), and holes, edges of d or f bands and compounds of Pb, Bi or Po weren't tested."}, "notes": ["Masses are in electron masses, at the polar phonons' energy from each band edge, and α is the Fröhlich coupling. The model leaves out short-range forces, which can trap a carrier whatever its α.", "Here k is in the reciprocal vectors of the cell that is given.", "The remaining notes are on the crystal's structure and ground state.", "The gap in r²SCAN is typically 20 to 30% too narrow, by our tests."], "values": {"electron_frohlich_coupling": 2.68, "electron_polaron_binding_meV": 144, "electron_polaron_mass_m_e": 0.93, "hole_frohlich_coupling": null, "hole_polaron_binding_meV": null, "hole_polaron_mass_m_e": null, "mean_longitudinal_polar_phonon_meV": 52}, "structure": {"origin_choice": 2, "cell": {"a": 3.935, "c": 7.799}, "sites": [["Ba", "2c", 0.25, 0.25, 0.3227], ["Mg", "2c", 0.25, 0.25, 0.921], ["O", "2a", 0.75, 0.25, 0], ["O", "2c", 0.25, 0.25, 0.6609]], "relaxed_in": "r²SCAN", "starting_structure": "a calculated one from the Alexandria database"}, "ground_state": {"method": "r²SCAN", "program": "dft", "energy_above_hull_meV_per_atom": 35, "magnetic_order": "none"}, "notes_on_the_results": {"notes": ["ε∞ is 3.69 and ε₀ is 19.4, and 1/ε∞ − 1/ε₀, as a mean over directions, is 0.219. The longitudinal polar modes that screen most lie between 25 and 72 meV.", "Electrons, at Γ: the conductivity mass is 0.52, and α uses ⟨√m⟩² = 0.54. Summed over the polar modes, α is 2.68, and with a mean phonon of 52 meV the length √(ħ/2mω) is 11.6 Å. The polaron is bound by 144 meV, and its mass is 0.93.", "Holes, at A: the conductivity mass is 1.9, and α uses ⟨√m⟩² = 3.9, over 2 bands. Summed over the polar modes, α is 7.16, and with a mean phonon of 52 meV the length √(ħ/2mω) is 4.4 Å. The polaron is bound by 431 meV, and its mass is 420. With the band's anisotropy, the coupling is taken to add to the polaron's mass as α = 11.49 would in a round band. The bands' mixing, which is left out, would make the polaron heavier. By direction and band, the masses run from about 0.54 to 33 or more, so one mass stands for them only roughly. The polaron's binding and mass are unsure, since so strongly coupled a carrier may well trap itself and hop, which a large polaron's model doesn't describe. None of these numbers for the holes counts as a value, since in r²SCAN another valley at a point near k = (0.42, 0.42, 0), or a flat stretch of the band, lies within 0.05 eV of their edge, and the model leaves that out."]}, "run_times": {"this_property": ["r²SCAN DFPT Γ-point phonons, permittivity and Born charges with their ground state (8 atoms, 64 k-points, further k-points of its own for the field's response): 36 s on 4 vCPUs (AMD EPYC).", "r²SCAN single point with band energies, 4 runs (8 atoms, 64 k-points): from 6 s (bands at 8 k-points) to 10 s (bands at 49 k-points) on 4 vCPUs (AMD EPYC), summing to 33 s.", "Together these used 4.6 vCPU-minutes."]}}